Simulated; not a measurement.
{"formula": "ZnSe", "space_group": "F-43m", "property": "point defect", "of": {"defect": "Li on Zn's site"}, "method": {"name": "r²SCAN supercell at one k-point, searched from several starting structures in PBEsol, corrected for its size, and set against HSE06's band edges, with the energies of the states that are stable or nearly so from a larger supercell of 128 atoms", "program": "VASP 6.6.1, with our DFT code for the band edges and the permittivity, and pydefect 0.10.1 for the correction", "known_error": "Twenty-four acceptors' levels were 0.26 eV from measured ones on average, and mostly too deep; formation energies were 0.5 eV off for Schottky and Frenkel pairs, nearly all in halides, and a like calculation of neutral oxygen vacancies was 0.8 eV off; those tests had no larger supercell, with which 21 acceptors' error fell from 0.22 to 0.16 eV."}, "notes": ["Charges from +1 to −1 were calculated, in a supercell of 54 atoms whose images lie 12.0 Å apart. There, at one mean-value k-point, away from Γ, VASP relaxed seven defect structures with PBEsol, and then, with r²SCAN, the best at each charge that the defect held. A relaxation stops, often at its first step in the second functional, once it is predicted to gain under 4 meV more in the first or 8 meV in the second, and that gain is counted. One that runs out of steps may have up to 50 meV left. The size correction (after Kumagai and Oba) uses a static permittivity of 9.5.", "The remaining notes are on the crystal's structure and ground state.", "The gap in r²SCAN is typically 20 to 30% too narrow, by our tests."], "caution": "Some of these results are doubtful; see the notes after them.", "values": {"host_band_gap_eV": 2.42, "stable_charges": [0, -1], "transition_levels": [{"charges": "0/-1", "above_valence_band_eV": 0.11, "below_conduction_band_eV": 2.31, "kind": "shallow acceptor"}], "formation_energy_with_fermi_level_at_valence_band_top_eV": {"+1": 1.47, "0": 1.07, "-1": 1.18}, "formation_energy_with_fermi_level_in_mid_gap_eV": -0.03, "growth_for_these_energies": {"favours_the_defect": "most", "chemical_potentials_from_elements_at_0_K_eV": {"Li": -2.14, "Zn": -1.7}, "in_equilibrium_with": ["elemental Se", "solid Li₂Se from the Materials Project"]}}, "measured": ["Measured on ZnSe (F-43m): defect level above the valence band 115 meV, or 0.115 eV (for Li, shallow substitutional acceptor).", "Measured on ZnSe (F-43m): defect level above the valence band 114 meV (for Li, acceptor).", "Measured on ZnSe (F-43m): defect level above the valence band 114 meV, or 0.114 eV (for Li, acceptor, cation site).", "Measured on ZnSe (F-43m): defect level above the valence band 114 meV (for Li, acceptor, cation site)."], "structure": {"cell": {"a": 5.666}, "sites": [["Zn", "4a", 0, 0, 0], ["Se", "4c", 0.25, 0.25, 0.25]], "relaxed_in": "r²SCAN", "starting_structure": "a measured one from the Crystallography Open Database"}, "ground_state": {"method": "r²SCAN", "program": "our DFT code", "energy_above_hull_meV_per_atom": 0, "magnetic_order": "none"}, "notes_on_the_results": {"notes": ["Aligned by the mean electrostatic potential, HSE06's valence-band top lies 0.33 eV below r²SCAN's, and its conduction-band bottom 0.22 eV above r²SCAN's, whose gap is 1.86 eV with the supercell's settings. Unless it is said below, a deep level stays put while those edges move, so its depth changes by that edge's shift.", "With r²SCAN, VASP also relaxed the states that are stable or nearly so in a larger supercell, of 128 atoms whose images lie 16.0 Å apart, and corrected them likewise. That changed their energies by −0.01 eV at −1. The results include those changes, while the structures and any other state's energy are the first cell's. Counting from the valence-band top, the first cell alone gave (0/−1) shallow, about 0.11 eV from the valence-band top by a hydrogen-like model.", "The level (0/−1) is shallow: no deeper state of its hole was found by a search that began in PBEsol, and a hydrogen-like model with a calculated band mass of 0.74 free-electron masses binds it by roughly 0.11 eV. No positive state was found to be stable in the gap (though the crossing (+1/−1) lies only 0.15 eV inside the valence band).", "At a charge of −1, it has 4 Se at 2.46 Å, where Zn had 4 Se at 2.45 Å.", "At a charge of +1 it or the atoms near it can rearrange, but the best such structure that was found misses being stable by 0.40 eV where it comes nearest: it has 4 Se at 2.37 to 2.54 Å, where Zn had 4 Se at 2.45 Å, and lies 0.6 Å off the site, and 2 Se atoms have moved 0.8 Å off their sites.", "With the Fermi level less than 1.24 eV below the conduction-band bottom its energy is below zero, so it would form until it had pushed the Fermi level back.", "Only the nearest neighbours are listed, so longer bonds may be left out. HSE06 often makes so wide a gap too narrow, by a few tenths of an eV or, in the widest, by over 2 eV, so levels may lie further from one edge or both than is given, and one just inside the true gap may be missed. The edges' error also passes into the formation energies of charged states, and of those with a shallow or localised carrier."]}, "run_times": {"this_property": ["Our DFT code, r²SCAN single point (2 atoms, 6×6×6 k-mesh): 4 s on 4 vCPUs (Intel Xeon).", "Our DFT code, HSE06 single point (2 atoms, 6×6×6 k-mesh): 4 s on 16 vCPUs (Intel Xeon).", "Our DFT code, r²SCAN single point with band energies (2 atoms, 7×7×7 k-mesh, bands at 4 k-points): 4 s on 4 vCPUs (Intel Xeon).", "Our DFT code, r²SCAN DFPT Γ-point phonons, permittivity and Born charges with their ground state (2 atoms, 7×7×7 k-mesh, 10×10×10 k-mesh for the density and further k-points of its own for the field's response): 21 s on 4 vCPUs (Intel Xeon).", "pydefect, finite-size charge corrections, 8 runs: 2 s each on 4 vCPUs, summing to 16 s.", "Its runs, timed or not, include those on the perfect crystal, and any on an element, but not those behind its hull of competing phases."]}}